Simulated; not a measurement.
{"formula": "Mg6Zn7", "space_group": "R-3m", "property": "relaxed structure and formation energy", "method": {"name": "r²SCAN", "program": "dft", "known_error": "On alloys and other crystals with few anions or none in our tests, it missed measured formation enthalpies by 0.05 eV per atom and volumes by 1.5% on average. Its competing phases and elements may have used any of our builds. Put on one zero, their energies agreed within 0.13 meV per atom in nine of ten, but about one magnetic run in fifty ended in another state."}, "notes": ["A learned potential took the relaxation's first steps, and DFT finished it. No distortion of lower symmetry was looked for, except any that an order of spins or orbitals brings, so the crystal may be unstable against one.", "The hull is built from a list of measured and predicted phases of these elements, in the same method. Most of those were relaxed by a learned potential and then loosely by DFT, which in a few left the potential's cell as it was.", "The states at the Fermi level are averaged over about 0.1 eV.", "A label such as Mg1 counts that element's sites, in the structure's order.", "The formation energy is relative to hcp Mg and hcp Zn.", "Our list of phases has no other structure of this formula, so none was compared."], "values": {"formation_energy_eV_per_atom": -0.116, "energy_above_hull_meV_per_atom": 17, "cohesive_energy_eV_per_atom": 1.7, "band_gap_eV": 0.0, "states_at_fermi_level_per_eV_per_atom": 0.29, "unenhanced_sommerfeld_coefficient_mJ_per_K2_per_mol_of_atoms": 0.68, "density_g_per_cm3": 4.49, "volume_Å3_per_atom": 17.18, "magnetic_order": "none", "dimensions_of_bonding": 3, "is_polar": false, "nearest_neighbours_Å": {"Zn–Zn": 2.55, "Mg–Mg": 2.84}, "neighbours": {"Mg1": "9 Mg (3 at 2.97, 3 at 3.29 and 3 at 3.30 Å) and 6 Zn at 3.08 Å", "Mg2": "4 Mg (1 at 2.98 and 3 at 3.12 Å) and 12 Zn (3 at 3.01, 3 at 3.02 and 6 at 3.08 Å)", "Mg3": "8 Mg at 2.84 to 3.30 Å and 6 Zn at 2.88 Å", "Zn1": "6 Zn at 2.63 Å and 6 Mg at 3.01 Å [icosahedron]", "Zn2": "5 Zn (2 at 2.55, 2 at 2.60 and 1 at 2.63 Å) and 7 Mg (2 at 2.88, 1 at 3.02 and 4 at 3.08 Å) [icosahedron]"}, "lowest_mixture_of_other_formulas": [{"formula": "MgZn2", "space_group": "P6_3/mmc", "share_of_atoms": 0.808, "formation_energy_eV_per_atom": -0.165, "structure_is_from": "the Materials Project"}, {"formula": "Mg", "share_of_atoms": 0.192}], "energy_above_that_mixture_meV_per_atom": 17}, "structure": {"cell": {"a": 5.149, "c": 29.175}, "sites": [["Mg", "6c", 0, 0, 0.1665], ["Mg", "6c", 0, 0, 0.3493], ["Mg", "6c", 0, 0, 0.4514], ["Zn", "3a", 0, 0, 0], ["Zn", "18h", 0.1653, 0.8347, 0.7408]], "relaxed_in": "r²SCAN", "before_relaxation": {"source": "a calculated one from the Alexandria database", "space_group": "R-3m", "cell": {"a": 5.107, "c": 31.178}, "sites": [["Mg", "6c", 0, 0, 0.1648], ["Mg", "6c", 0, 0, 0.3507], ["Mg", "6c", 0, 0, 0.4536], ["Zn", "3a", 0, 0, 0], ["Zn", "18h", 0.1659, 0.8341, 0.7412]]}}, "notes_on_the_results": {"notes": ["The relaxed crystal is itself among the listed phases, one from Alexandria.", "No lower state came from starting with parallel spins.", "Its electrons could fill whole bands, but these overlap the next by at least 1.31 eV."]}, "run_times": {"relaxation_and_ground_state": ["The learned potential PET-MAD, first guess at the structure, which DFT may not use (13 atoms): 12 s on 4 vCPUs (AMD EPYC).", "r²SCAN single point, 4 runs (13 atoms): from 9 s (196 k-points, light settings) to 19 s (196 k-points, spin-polarised, light settings) on 4 vCPUs (AMD EPYC), summing to 56 s.", "r²SCAN relaxation, 3 runs (13 atoms, 5 steps): from 7 s (196 k-points) to 11 s (242 k-points) on 16 vCPUs (AMD EPYC), summing to 28 s.", "r²SCAN single point with band energies (13 atoms, 242 k-points, bands at 150 k-points): 14 s on 16 vCPUs (AMD EPYC).", "Together these used 16 vCPU-minutes."]}}